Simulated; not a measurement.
{"material": "W(110) on Al₂O₃(0001) (corundum structure)", "family": "metal films on oxides and halides", "design": {"metal": "W(110)", "substrate": "Al2O3(0001)"}, "interface": "W(110) on Al₂O₃(0001) (corundum structure)", "metal_structure": "bcc", "model": "A clean film on a clean face, at 0 K. It is strained to a common cell with at least six of its atoms to a layer, and never to a smaller one or a multiple of that, even where the two lattices match, so it usually meets the face at many different sites. The work of adhesion is the work to part them, or twice the metal's surface energy if that is less. The contact angle follows from it by the Young–Dupré equation.", "method": "r²SCAN+rVV10 with PAW at 450 eV, in the DFT code. The learned potential PET-MAD searched for the face's reconstruction and the film's placing, and DFT relaxed the lowest that it found, with the ceramic's lower half held and the film's outer layers rigid. There is no dipole correction. Each material's crystal and surface energy, and an insulator's band edges, were calculated once beforehand, and aren't among this design's timed runs.", "check_against_measurements": {"summary": "The work of adhesion was compared with published wetting, mostly read at second hand (Harding 1970, Ogino 1973, Li 1992, Gladkikh 2015, and others). Nearly all is of liquid drops, whose works were divided by 0.78, the median ratio of the liquids' measured tensions to the calculated surface energies. On 46 pairs, changes were 0.73 J/m² off, against 0.84 for predicting none, but changes of substrate alone were no better than predicting none, and Fe, Co and Ni on silica came out about 1 J/m² too low. So the least change is supported only for a change of metal. A single contact angle, fitted to all pairs, does better, at 0.60. Pairs that reacted in the laboratory were left out, though some are allowed here, such as Ti on MgO. The angle was not scored, and the height and the barrier are unchecked. Three pairs that were found later, on Y₂O₃ and BaTiO₃, were missed by 0.4 to 0.6 J/m², and leave those figures nearly as they are. Only 16 of the listed crystals were compared, so the rest are unchecked, as are films of Sb, Bi and compounds.", "properties": {"work of adhesion": {"bar": "missed, with an error in a change of 0.73 J/m² where at most 0.45 was allowed, and 73% of signs right where 80% were needed", "least_change_taken_as_resolved": "0.8 J/m²"}}, "failed": {"a work of adhesion's change between two substrates": "an error in a change of 0.68 J/m², against a bar of 0.45 and 0.60 for predicting no change"}}, "work_of_adhesion_J_per_m2": 1.37, "work_to_part_J_per_m2": 1.37, "work_to_part_before_sides_relax_J_per_m2": 1.89, "work_to_part_by_PET_MAD_J_per_m2": 0.77, "contact_angle_degrees": 131, "metal_surface_energy_J_per_m2": 3.91, "ceramic_surface_energy_mean_of_both_faces_J_per_m2": 2.13, "first_layer_above_highest_ceramic_atom_angstrom": 2.25, "first_layer_to_nearest_ceramic_atom": {"W–Al": {"least_angstrom": 2.56, "mean_angstrom": 2.85}, "W–O": {"least_angstrom": 2.48, "mean_angstrom": 2.86}}, "in_the_top_angstrom_of_a_cell_of_the_bare_face": "1 Al and 3 O", "area_angstrom2": 78.2, "film_principal_strains": [0.0359, -0.0285], "angle_as_laid_between_film_shortest_in_plane_bond_and_face_shortest_repeat_degrees": 7.6, "k_mesh": [3, 3, 1], "electron_barrier_with_HSE06_edges_eV": 4.87, "ceramic_HSE06_gap_on_its_mesh_eV": 8.16, "barrier_range_over_the_middle_atoms_eV": 0.33, "barrier_definition": "The bulk's HSE06 conduction edge, lined up on the electrostatic potential at the slab's middle atoms, less the slab's r²SCAN+rVV10 Fermi level. The range is the span of those atoms' line-ups. That span is between single sites of a thin, relaxed slab, and isn't the mean's error. In 173 test designs the innermost atoms alone moved the mean by at most about 0.25 eV.", "bulk_HSE06_and_r2SCAN_edges_seconds_on_16_CPUs": 27, "structure_relaxed_by_PET_MAD": {"cell_angstrom": [[0.0, 8.231, 0.0], [-9.504, 0.0, 0.0], [0.0, 0.0, 27.078]], "elements": ["Al", "Al", "Al", "Al", "O", "O", "O", "O", "O", "O", "O", "O", "O", "O", "O", "O", "Al", "Al", "Al", "Al", "Al", "Al", "Al", "Al", "O", "O", "O", "O", "O", "O", "O", "O", "O", "O", "O", "O", "Al", "Al", "Al", "Al", "Al", "Al", "Al", "Al", "O", "O", "O", "O", "O", "O", "O", "O", "O", "O", "O", "O", "Al", "Al", "Al", "Al", "Al", "Al", "Al", "Al", "O", "O", "O", "O", "O", "O", "O", "O", "O", "O", "O", "O", "Al", "Al", "Al", "Al", "W", "W", "W", "W", "W", "W", "W", "W", "W", "W", "W", "W", "W", "W", "W", "W", "W", "W", "W", "W", "W", "W", "W", "W", "W", "W", "W", "W", "W", "W", "W", "W", "W", "W", "W", "W", "W", "W", "W", "W", "W", "W", "W", "W"], "positions_angstrom": [[-4.754, 2.741, 5.5], [-7.13, 6.857, 5.5], [-0.002, 2.741, 5.5], [-2.378, 6.857, 5.5], [-0.876, 1.307, 5.658], [-3.252, 5.422, 5.658], [-5.628, 1.307, 5.658], [-8.004, 5.422, 5.658], [-3.074, 2.702, 5.659], [-5.45, 6.817, 5.659], [-7.826, 2.702, 5.659], [-0.698, 6.817, 5.659], [-3.183, 0.101, 5.658], [-5.559, 4.216, 5.658], [-7.935, 0.101, 5.658], [-0.807, 4.216, 5.658], [-4.754, 8.229, 6.536], [-7.13, 4.114, 6.536], [-0.002, 8.229, 6.536], [-2.378, 4.114, 6.536], [-2.378, 1.37, 6.803], [-4.754, 5.486, 6.803], [-7.13, 1.37, 6.803], [-0.002, 5.486, 6.803], [-1.479, 8.226, 7.804], [-3.855, 4.111, 7.804], [-6.231, 8.226, 7.804], [-8.607, 4.111, 7.804], [-6.387, 2.836, 7.804], [-8.763, 6.952, 7.804], [-1.635, 2.836, 7.804], [-4.011, 6.952, 7.804], [-4.017, 1.281, 7.804], [-6.393, 5.396, 7.804], [-8.77, 1.281, 7.804], [-1.641, 5.396, 7.804], [-4.752, 2.744, 8.661], [-7.128, 6.859, 8.661], [0.0, 2.744, 8.661], [-2.376, 6.859, 8.661], [-4.743, 0.004, 9.146], [-7.126, 4.112, 9.143], [-0.004, -0.005, 9.154], [-2.381, 4.118, 9.15], [-3.279, 2.749, 9.993], [-5.663, 6.854, 9.955], [-8.04, 2.739, 9.978], [-0.875, 6.843, 10.056], [-5.471, 4.026, 9.961], [-7.878, 8.114, 10.008], [-0.755, 4.026, 10.021], [-3.079, 8.15, 9.979], [-5.49, 1.47, 9.97], [-7.89, 5.576, 9.998], [-0.749, 1.474, 9.996], [-3.082, 5.596, 10.007], [-2.392, 1.383, 10.99], [-4.748, 5.517, 10.95], [-7.11, 1.367, 10.945], [0.011, 5.452, 10.998], [-4.755, 2.784, 11.233], [-7.106, 6.834, 11.239], [-0.023, 2.704, 11.25], [-2.367, 6.892, 11.277], [-3.912, 1.461, 12.13], [-6.262, 5.49, 12.052], [-8.599, 1.404, 12.116], [-1.517, 5.614, 12.336], [-1.616, 0.069, 12.16], [-4.053, 4.22, 12.135], [-6.425, 0.015, 12.121], [-8.849, 4.095, 12.153], [-1.613, 2.663, 12.178], [-3.971, 6.839, 12.066], [-6.323, 2.641, 12.102], [-8.631, 6.674, 12.286], [-4.77, 8.269, 12.621], [-7.154, 4.094, 12.57], [0.075, 8.201, 12.603], [-2.406, 4.134, 12.648], [-12.804, 7.881, 15.007], [-14.521, 10.184, 14.91], [-10.251, 8.667, 15.067], [-11.894, 10.875, 14.964], [-13.655, 13.093, 14.893], [-15.4, 7.17, 14.978], [-7.662, 9.448, 14.866], [-9.271, 11.74, 14.888], [-11.073, 5.687, 14.794], [-6.726, 12.461, 15.134], [-8.494, 6.481, 14.783], [-13.208, 6.411, 17.097], [-14.968, 8.687, 17.084], [-10.615, 7.155, 17.117], [-12.38, 9.425, 17.134], [-14.066, 11.656, 17.103], [-6.32, 5.717, 17.159], [-8.051, 7.936, 17.072], [-9.763, 10.189, 17.124], [-11.493, 12.411, 17.071], [-7.182, 10.899, 17.126], [-8.933, 13.182, 17.075], [-12.793, 7.926, 19.343], [-14.522, 10.171, 19.343], [-10.201, 8.675, 19.343], [-11.929, 10.92, 19.343], [-13.658, 13.164, 19.343], [-15.386, 7.178, 19.343], [-7.609, 9.423, 19.343], [-9.337, 11.668, 19.343], [-11.065, 5.682, 19.343], [-6.745, 12.416, 19.343], [-8.473, 6.43, 19.343], [-13.226, 6.43, 21.578], [-14.954, 8.675, 21.578], [-10.633, 7.178, 21.578], [-12.361, 9.423, 21.578], [-14.09, 11.668, 21.578], [-6.313, 5.682, 21.578], [-8.041, 7.926, 21.578], [-9.769, 10.171, 21.578], [-11.497, 12.416, 21.578], [-7.177, 10.92, 21.578], [-8.905, 13.164, 21.578]]}, "structure_relaxed_by_DFT": {"cell_angstrom": [[0.0, 8.231, 0.0], [-9.504, 0.0, 0.0], [0.0, 0.0, 27.078]], "elements": ["Al", "Al", "Al", "Al", "O", "O", "O", "O", "O", "O", "O", "O", "O", "O", "O", "O", "Al", "Al", "Al", "Al", "Al", "Al", "Al", "Al", "O", "O", "O", "O", "O", "O", "O", "O", "O", "O", "O", "O", "Al", "Al", "Al", "Al", "Al", "Al", "Al", "Al", "O", "O", "O", "O", "O", "O", "O", "O", "O", "O", "O", "O", "Al", "Al", "Al", "Al", "Al", "Al", "Al", "Al", "O", "O", "O", "O", "O", "O", "O", "O", "O", "O", "O", "O", "Al", "Al", "Al", "Al", "W", "W", "W", "W", "W", "W", "W", "W", "W", "W", "W", "W", "W", "W", "W", "W", "W", "W", "W", "W", "W", "W", "W", "W", "W", "W", "W", "W", "W", "W", "W", "W", "W", "W", "W", "W", "W", "W", "W", "W", "W", "W", "W", "W"], "positions_angstrom": [[-4.754, 2.741, 5.5], [-7.13, 6.857, 5.5], [-0.002, 2.741, 5.5], [-2.378, 6.857, 5.5], [-0.876, 1.307, 5.658], [-3.252, 5.422, 5.658], [-5.628, 1.307, 5.658], [-8.004, 5.422, 5.658], [-3.074, 2.702, 5.659], [-5.45, 6.817, 5.659], [-7.826, 2.702, 5.659], [-0.698, 6.817, 5.659], [-3.183, 0.101, 5.658], [-5.559, 4.216, 5.658], [-7.935, 0.101, 5.658], [-0.807, 4.216, 5.658], [-4.754, 8.229, 6.536], [-7.13, 4.114, 6.536], [-0.002, 8.229, 6.536], [-2.378, 4.114, 6.536], [-2.378, 1.37, 6.803], [-4.754, 5.486, 6.803], [-7.13, 1.37, 6.803], [-0.002, 5.486, 6.803], [-1.479, 8.226, 7.804], [-3.855, 4.111, 7.804], [-6.231, 8.226, 7.804], [-8.607, 4.111, 7.804], [-6.387, 2.836, 7.804], [-8.763, 6.952, 7.804], [-1.635, 2.836, 7.804], [-4.011, 6.952, 7.804], [-4.017, 1.281, 7.804], [-6.393, 5.396, 7.804], [-8.77, 1.281, 7.804], [-1.641, 5.396, 7.804], [-4.752, 2.744, 8.661], [-7.128, 6.859, 8.661], [0.0, 2.744, 8.661], [-2.376, 6.859, 8.661], [-4.745, 0.002, 9.123], [-7.127, 4.111, 9.127], [-0.006, -0.006, 9.133], [-2.38, 4.118, 9.131], [-3.278, 2.752, 9.993], [-5.666, 6.853, 9.948], [-8.045, 2.743, 9.984], [-0.878, 6.846, 10.04], [-5.472, 4.024, 9.955], [-7.885, 8.111, 10.003], [-0.757, 4.02, 10.027], [-3.087, 8.151, 9.973], [-5.487, 1.465, 9.962], [-7.896, 5.563, 10.001], [-0.747, 1.47, 9.998], [-3.085, 5.591, 9.997], [-2.396, 1.381, 10.978], [-4.753, 5.513, 10.938], [-7.108, 1.363, 10.931], [-0.002, 5.45, 10.997], [-4.757, 2.783, 11.221], [-7.113, 6.824, 11.226], [-0.026, 2.696, 11.249], [-2.367, 6.891, 11.255], [-3.916, 1.464, 12.123], [-6.264, 5.49, 12.043], [-8.587, 1.404, 12.117], [-1.509, 5.609, 12.278], [-1.62, 0.069, 12.138], [-4.063, 4.219, 12.128], [-6.432, 0.008, 12.096], [-8.876, 4.074, 12.203], [-1.623, 2.656, 12.173], [-3.963, 6.827, 12.049], [-6.324, 2.632, 12.075], [-8.639, 6.664, 12.254], [-4.775, 8.261, 12.571], [-7.158, 4.084, 12.55], [0.075, 8.186, 12.554], [-2.406, 4.147, 12.599], [-12.802, 7.884, 14.922], [-14.53, 10.206, 14.821], [-10.246, 8.681, 14.982], [-11.856, 10.865, 14.871], [-13.65, 13.112, 14.806], [-15.411, 7.164, 14.904], [-7.662, 9.481, 14.756], [-9.232, 11.752, 14.751], [-11.068, 5.705, 14.758], [-6.709, 12.476, 15.064], [-8.491, 6.481, 14.744], [-13.206, 6.422, 17.014], [-14.966, 8.703, 16.996], [-10.62, 7.165, 17.036], [-12.378, 9.431, 17.04], [-14.054, 11.668, 17.019], [-6.306, 5.731, 17.082], [-8.052, 7.948, 16.994], [-9.762, 10.2, 17.03], [-11.478, 12.42, 16.984], [-7.179, 10.913, 17.036], [-8.915, 13.187, 17.0], [-12.789, 7.938, 19.258], [-14.517, 10.183, 19.258], [-10.197, 8.686, 19.258], [-11.925, 10.931, 19.258], [-13.653, 13.176, 19.258], [-15.381, 7.19, 19.258], [-7.605, 9.434, 19.258], [-9.333, 11.679, 19.258], [-11.061, 5.693, 19.258], [-6.741, 12.428, 19.258], [-8.469, 6.441, 19.258], [-13.221, 6.441, 21.494], [-14.949, 8.686, 21.494], [-10.629, 7.19, 21.494], [-12.357, 9.434, 21.494], [-14.085, 11.679, 21.494], [-6.309, 5.693, 21.494], [-8.037, 7.938, 21.494], [-9.765, 10.183, 21.494], [-11.493, 12.428, 21.494], [-7.173, 10.931, 21.494], [-8.901, 13.176, 21.494]]}, "notes_on_the_results": {"warnings": ["The ceramic's highest atom, from which the height is taken, is one Al that stands 0.32 Å higher than the top of the bare face. It needn't have risen alone."]}, "run_times": ["search of a film's placings with PET-MAD (124 atoms): 72 s on 16 vCPUs (AMD EPYC).", "r²SCAN+rVV10 relaxation of a slab, 5 runs (44 to 124 atoms): 21 to 220 s each on 16 vCPUs (AMD EPYC, Intel Xeon).", "r²SCAN+rVV10 levels of a slab (124 atoms): 80 s on 16 vCPUs (Intel Xeon)."]}